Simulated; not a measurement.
{"formula": "LaAs2", "space_group": "P2_1/c", "property": "point defect", "of": {"defect": "As vacancy", "site": ["As", "4e", 0.4649, 0.15, 0.6704]}, "method": {"name": "r²SCAN+rVV10 supercell at one k-point, searched from several starting structures in PBEsol, corrected for its size, and set against HSE06's band edges", "program": "VASP 6.6.1, with our DFT code for the band edges and the permittivity, and pydefect 0.10.1 for the correction"}, "caution": "Some of these results are doubtful; see the notes after them.", "structure": {"cell": {"a": 4.24, "b": 6.935, "c": 10.683, "beta": 106.6}, "sites": [["La", "4e", 0.0877, 0.1847, 0.361], ["As", "4e", 0.284, 0.6228, 0.4506], ["As", "4e", 0.4649, 0.15, 0.6704]], "relaxed_in": "r²SCAN+rVV10", "starting_structure": "a calculated one from the Materials Project"}, "values": {"host_band_gap_eV": 0.4, "stable_charges": [1, 0], "further_charges_may_be_stable": true, "transition_levels": [{"charges": "+1/0", "above_valence_band_eV": 0.39, "below_conduction_band_eV": 0.01, "kind": "shallow donor"}], "formation_energy_with_fermi_level_at_valence_band_top_eV": {"+1": 1.69, "0": 2.07}, "formation_energy_with_fermi_level_in_mid_gap_eV": 1.89, "growth_for_these_energies": {"favours_the_defect": "most", "chemical_potentials_from_elements_at_0_K_eV": {"As": -0.09}, "in_equilibrium_with": ["solid LaAs from the Materials Project"]}, "opposite_growth": {"chemical_potentials_from_elements_at_0_K_eV": {"As": 0.0}, "in_equilibrium_with": ["elemental As"], "adds_to_formation_energy_eV": 0.09}}, "ground_state": {"method": "r²SCAN+rVV10", "program": "our DFT code", "energy_above_hull_meV_per_atom": 0, "magnetic_order": "none"}, "notes_on_the_results": {"notes": ["Charges from +3 to −1 were calculated, in a supercell of 48 atoms whose images lie 11.0 Å apart. There, at one mean-value k-point, away from Γ, VASP relaxed eight defect structures with PBEsol, and then, with r²SCAN+rVV10, the best at each charge that the defect held. A relaxation stops, often at its first step in the second functional, once it is predicted to gain under 4 meV more in the first or 8 meV in the second, and that gain is counted. One that runs out of steps may have up to 50 meV left. The size correction (after Kumagai and Oba) uses a static permittivity of 19 to 27 by axis. Of two sites it is on the one that is lowest at a charge of +1, by 0.00 eV in PBEsol. Its other charges were started only there, and on another site its levels may differ.", "Aligned by the mean electrostatic potential, HSE06's valence-band top lies 0.06 eV below r²SCAN+rVV10's, and its conduction-band bottom 0.06 eV above r²SCAN+rVV10's, whose gap is 0.28 eV with the supercell's settings. Unless it is said below, a deep level stays put while those edges move, so its depth changes by that edge's shift.", "The level (+1/0) is shallow: no deeper state of its electron was found by a search that began in PBEsol, and a hydrogen-like model with a calculated band mass of 0.5 free-electron masses binds it by roughly 0.013 eV.", "At a charge of +1, its nearest As (at first 2.46 Å away) moves about 0.2 Å inwards.", "Much of the conduction-band bottom lies on La, whose 4f levels r²SCAN+rVV10 misplaces, so the defect's levels are less sure than usual.", "A separate search, for the crystal's doping limits, found this defect lower, with a formation energy at the valence-band top of 1.62 eV at a charge of −1, though perhaps on another site. So a stable charge or a level may be missing or wrong here.", "The remaining notes are on the crystal's structure and ground state.", "In r²SCAN+rVV10, a gap as narrow as this crystal's is often half the real one, or less."], "on_the_method": {"known_error": "This sort of defect wasn't checked systematically, but donors' levels deeper than 0.1 eV were 0.4 eV from measured ones on average, and anion vacancies' 0.6 eV; formation energies were 0.5 eV off for Schottky and Frenkel pairs, nearly all in halides, and a like calculation of neutral oxygen vacancies was 0.8 eV off."}}, "run_times": {"this_property": ["Our DFT code, r²SCAN single point, 2 runs (12 atoms): 11 s (36 k-points) and 24 s (126 k-points) on 4 vCPUs (AMD EPYC).", "Our DFT code, r²SCAN single point with band energies, 2 runs (12 atoms, 72 k-points): 12 s (bands at 47 k-points) and 20 s (bands at 157 k-points) on 16 vCPUs (AMD EPYC).", "Our DFT code, r²SCAN single point with band energies (12 atoms, 72 k-points, bands at 10 k-points): 15 s on 4 vCPUs (AMD EPYC).", "Our DFT code, HSE06 single point with band energies (12 atoms, 48 k-points, bands at 7 k-points): 5.4 min on 16 vCPUs (Intel Xeon).", "Our DFT code, r²SCAN single point with band energies (12 atoms, 72 k-points, bands at 4 k-points): 26 s on 4 vCPUs (Intel Xeon).", "Our DFT code, r²SCAN DFPT Γ-point phonons, permittivity and Born charges with their ground state (12 atoms, 72 k-points, further k-points of its own for the field's response): 2.4 min on 16 vCPUs (Intel Xeon).", "pydefect, finite-size charge corrections, 7 runs: 1 to 3 s each on 4 vCPUs (AMD EPYC), summing to 13 s.", "Its runs, timed or not, include those on the perfect crystal, and any on an element, but not those behind its hull of competing phases."]}}